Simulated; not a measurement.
{"formula": "Rb2WBr4Cl2", "space_group": "C2/m", "property": "a calculation that gave no result", "of": {"calculation": "magnetocrystalline anisotropy", "settings": {"functional": "r2SCAN", "self-consistent": false}}, "method": {"name": "magnetocrystalline anisotropy, for the crystal as relaxed in r²SCAN+U+rVV10 (U = 3 eV on W)", "program": "dft"}, "notes": ["The remaining notes are on the crystal's structure and ground state.", "The magnetic orders were compared without spin–orbit coupling, which is strong on W, and can change which is lowest.", "r²SCAN+U+rVV10 can choose the wrong magnetic order, or give one to a crystal that really has none."], "caution": "The crystal's structure or ground state is in some doubt; see the notes after the results.", "structure": {"cell": {"a": 12.403, "b": 7.314, "c": 6.109, "beta": 97.67}, "sites": [["Rb", "4i", 0.3458, 0, 0.2283], ["W", "2a", 0, 0, 0], ["Br", "8j", 0.0976, 0.2484, 0.2501], ["Cl", "4i", 0.1466, 0, 0.789]], "relaxed_in": "r²SCAN+U+rVV10 (U = 3 eV on W)", "starting_structure": "a calculated one from the Alexandria database"}, "ground_state": {"method": "r²SCAN+U+rVV10", "program": "dft", "energy_above_hull_meV_per_atom": 24, "magnetic_order": "antiferromagnetic"}, "notes_on_the_results": {"notes": ["The anisotropy is not settled, since second variation couldn't be solved, and self-consistent runs alone aren't made for an order of so low a symmetry. The finest k-mesh has 32 points, with a smearing of 0.05 eV.", "The remaining notes are on the crystal's structure and ground state.", "The gap in r²SCAN+U+rVV10 may be too narrow, but a U on Mo or W can also open a gap in a crystal that is really a metal."]}, "run_times": {"this_calculation": ["r²SCAN single point with force-theorem magnetic anisotropy, stopped by an error (18 atoms, 24 k-points, spin-polarised): 78 s on 16 vCPUs (Intel Xeon).", "r²SCAN single point, 2 runs (18 atoms, spin-polarised): 26 s (24 k-points) and 47 s (32 k-points) on 16 vCPUs (Intel Xeon).", "pymatgen, Ewald sums of magnetic dipoles: 1 s on 4 vCPUs (Intel Xeon).", "Together these used 40 vCPU-minutes."]}}